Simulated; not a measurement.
{"formula": "Hf2Co2Al", "space_group": "Cmmm", "property": "plasma frequency and Fermi velocity", "method": {"name": "r²SCAN", "program": "The DFT code and BoltzTraP2 26.3.1", "known_error": "In our tests on 28 metals, its plasma frequencies missed the measured ones by 13% in the median and were mostly too high, most of all in the magnets Fe and FeSn, at 1.7 and 2.6 times the measured."}, "notes": ["BoltzTraP2 interpolated the bands from 561 irreducible k-points. The sums over the Fermi surface are at 300 K, without spin–orbit coupling. The plasma frequency is Drude's, unscreened. All electrons are taken to have one mean free path λ, which isn't calculated. Correlations that make electrons heavier are left out.", "These are the figures of the magnetic order that is given, and can change much with that order.", "The remaining notes are on the crystal's structure and ground state.", "r²SCAN puts the magnetic metals Cr, Fe and Co too low in energy beside many of their compounds, so one that has been made can seem unstable, most of all where that element is among its competing phases.", "r²SCAN can give a metal moments that are too large, or that the real one lacks, and can choose the wrong order."], "values": {"plasma_frequency_eV": 3.19, "rms_fermi_velocity_1e5_m_per_s": 3.66, "resistivity_times_mean_free_path_1e-16_ohm_m2": 18.9, "lowest_plasma_frequency_eV": 1.76, "highest_plasma_frequency_eV": 3.85, "resistivity_times_mean_free_path_along_best_axis_1e-16_ohm_m2": 13.3, "resistivity_times_mean_free_path_along_worst_axis_1e-16_ohm_m2": 49.9}, "structure": {"cell": {"a": 4.021, "b": 12.888, "c": 3.121}, "sites": [["Hf", "4i", 0, 0.144, 0], ["Co", "4j", 0, 0.3147, 0.5], ["Al", "2c", 0.5, 0, 0.5]], "relaxed_in": "r²SCAN", "starting_structure": "a guess, made by putting other elements into a structure that a learned potential had relaxed, and scaling its cell"}, "ground_state": {"method": "r²SCAN", "program": "dft", "energy_above_hull_meV_per_atom": 153, "magnetic_order": "antiferromagnetic"}, "notes_on_the_results": {"notes": ["The plasma frequency is 3.85 eV along a, 3.55 along c and 1.76 along b, with a root mean square of 3.19. On their own k-mesh, these sums have 0.47 states per eV and atom at the Fermi level.", "The resistivity times λ is 13.3 × 10⁻¹⁶ Ω m² along a, 15.9 along c and 49.9 along b, with a harmonic mean of 18.9.", "The remaining notes are on the crystal's structure and ground state.", "Another structure of this formula, one from Alexandria in space group Immm, lies 70 meV per atom below the crystal."]}, "run_times": {"this_property": ["r²SCAN single point with band energies, 5 runs (10 atoms, 576 k-points, spin-polarised): from 28 s (bands at 320 k-points) to 52 s (bands at 561 k-points) on 16 vCPUs, summing to 3.2 min.", "BoltzTraP2, band interpolation and Boltzmann transport, 3 runs (10 atoms, 16 bands): from 5 s (98 irreducible k-points) to 6 s (561 irreducible k-points) on 4 vCPUs (Intel Xeon), summing to 16 s.", "Together these used 53 vCPU-minutes."]}}